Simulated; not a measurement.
{"formula": "EuZnCl4", "space_group": "I4_1/a", "property": "effective masses", "method": {"name": "r²SCAN+rVV10 without spin–orbit coupling or phonons, as the bare bands' conductivity masses, averaged over each edge's carriers at 300 K", "program": "The DFT code and BoltzTraP2 26.3.1", "known_error": "We have no test on magnets or on bands as narrow as its holes', whose masses depend strongly on the functional, and whose real carriers often hop as small polarons."}, "notes": ["A carrier's mass is the harmonic mean over directions.", "The distance to the next band is the least at one k-point, among the states within 0.1 eV of the edge.", "A density-of-states mass is that of one band with both spins which would hold as many carriers.", "Spin–orbit coupling on its heavy atoms can change the masses markedly.", "Spin–orbit coupling splits a degenerate valence top, and can make the holes' density-of-states mass lighter.", "The moments are held in their order, which a real crystal may have lost at 300 K. Another order, even of nearly the same energy, can halve or double a heavy mass.", "Values are capped at 50 mₑ. A heavier mass is only rough, and the interpolation's noise can make it far too light.", "r²SCAN+rVV10 puts europium's filled 4f states too high, so the holes here may be theirs where a real crystal's aren't.", "Coordinates of k are in the reciprocal axes of the conventional cell.", "The remaining notes are on the crystal's structure and ground state.", "r²SCAN can make the volume of a compound of divalent Eu 5% too small.", "r²SCAN puts europium's filled 4f states too high, so the real gap may be much wider than r²SCAN's.", "r²SCAN+rVV10 can choose the wrong magnetic order, or give one to a crystal that really has none."], "caution": "Some of these results are doubtful; see the notes after them.", "values": {"electron_mass_mₑ": 0.48, "electron_masses_by_direction_mₑ": {"in the ab plane": 0.43, "along c": 0.61}, "electron_density_of_states_mass_mₑ": 0.32, "effective_density_of_conduction_states_at_300_K_per_cm3": 4.6e+18, "conduction_bottom_at": "Γ", "distance_to_the_next_conduction_band_of_its_spin_eV": 0.97, "distance_to_the_conduction_bottom_of_the_other_spin_eV": 0.15, "hole_mass_mₑ": "over 50", "hole_masses_by_direction_mₑ": {"in the ab plane": "over 50", "along c": "over 50"}, "hole_density_of_states_mass_mₑ": "over 50", "valence_top_at": "zone-boundary point k = (0, 0, 1)", "distance_to_the_next_valence_band_of_its_spin_eV": 0.0, "distance_to_the_valence_top_of_the_other_spin_eV": "over 3"}, "structure": {"origin_choice": 2, "cell": {"a": 6.442, "c": 14.126}, "sites": [["Eu", "4a", 0, 0.25, 0.125], ["Zn", "4b", 0, 0.25, 0.625], ["Cl", "16f", 0.1592, 0.0092, 0.2923]], "relaxed_in": "r²SCAN+rVV10", "starting_structure": "a calculated one, made by putting other elements into a structure from the Materials Project or the Crystallography Open Database and relaxing it with the learned potential PET-OMat"}, "ground_state": {"method": "r²SCAN+rVV10", "program": "dft", "energy_above_hull_meV_per_atom": 9, "magnetic_order": "ferromagnetic", "kind_of_order_is_decided_in_this_method": false}, "notes_on_the_results": {"notes": ["Holes, whose edge lies at the zone-boundary point k = (0, 0, 1): 320 mₑ in the ab plane and 510 along c, with a harmonic mean of 370. Their density-of-states mass, that of one band with both spins which would hold as many carriers as all their valleys do, is 62 mₑ. Two bands of one spin meet at the edge, to within 5 meV. The other spin's edge lies about 3.92 eV lower.", "HSE06 puts the valence top at zone-boundary point k = (0.5, 0, 0.5), so the holes' masses may differ from these.", "The gap of these bands, 1.22 eV, is well under HSE06's, 3.34, so their edges may be other states than the real ones, or have other shapes.", "A check of the slopes at some points suggests that the interpolation makes the holes about 8% too heavy.", "The remaining notes are on the crystal's structure and ground state.", "The magnetic order is undecided, since the lowest states are too close to rank with confidence."]}, "run_times": {"this_property": ["r²SCAN+rVV10 single point with band energies, 7 runs (12 atoms, 128 k-points, spin-polarised): from 5 s (bands at 1 k-point) to 2.2 min (bands at 320 k-points) on 16 vCPUs, summing to 4.5 min.", "BoltzTraP2, band interpolation and Boltzmann transport (12 atoms, 16 bands, 509 irreducible k-points): 20 s on 4 vCPUs (AMD EPYC).", "Together these used 74 vCPU-minutes."]}}